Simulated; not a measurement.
{"fragment": "O2", "formula": "O2", "covered_by": "dmpd*, 2 in the cell, or 1.2 a nm²", "abbreviations": {"dmpd": "2,4-dimethylpentadienyl, C7H11"}, "face": "Ru(10-15)", "about": "Part of a network of reactions for the thermal atomic layer deposition of Ru on itself. The slab was cut from the crystal at rev-vdW-DF2's lattice (a = 2.711, c = 4.276 Å), and is 7.2 Å thick, with its lowest 50% of atoms held. It has narrow (0001) terraces, between steps of both close-packed sorts. In rev-vdW-DF2's tests of this slab with Cl, CO and an adatom, a finer k-mesh than the energies' moved an energy of adsorption by up to 0.01 eV (0.6%), a wider cell (where the site was the same) by 0.01 eV (0.6%), and more held layers by 0.13 eV (7.0%), where the percentages are of those energies' mean size.", "method": "Plane-wave PAW DFT in our DFT code. rev-vdW-DF2 made the structures and vibrations, from starts that learned potentials proposed, and r²SCAN+rVV10, optB88-vdW and RPBE are single points on those structures. optB88-vdW is close kin to rev-vdW-DF2, so their agreement shows little. RPBE has no dispersion, so it binds large fragments too weakly, to the slab and to each other. A star marks what is adsorbed. Energies are electronic, with no zero-point energy unless they say so. PET-MAD ran with D3 dispersion. The slab is Ru100, with its lowest 50 atoms held, in a cell of 1.69 nm² by 25 Å, with a dipole correction. Its k-mesh is 2×2 shifted for structures and 2×2 shifted for energies, which are extrapolated from a Gaussian smearing of 0.2 eV. Each energy had a search for lower electronic states. rev-vdW-DF2's also tested for a magnet, and the other methods have spin only where it found one. In a bond or a structure the slab's atoms are marked (s) and the layer's (l), and z is from the slab's highest atom under the layer alone. Atoms count as bonded within 1.22 times the sum of their covalent radii plus 0.1 Å, and hollows of different stacking aren't told apart. Wavenumbers are with the slab held still, so by the reduced mass the stretch of a bond to one of its atoms is too low, by up to about half where that atom is much the lighter. The layer is held still too, so the stretch of a heavy atom's bond to one of its light atoms can be several times too low. The layer's copies are spectators, and whatever the equation names is added to them. Every structure has that same count, which stay whole on the slab but are arranged anew, and its energy is taken against the layer alone, as its own search arranged it, which needn't be the lowest way. What is added can squeeze the spectators into the rest of a small cell, which can cost more than on a wide face at this coverage. Only a metal atom that is added, bare or in a complex, may bond to spectators, and not if one of its ligands is their like. Any other bond to one counts as another species, and so as another step. Whether such a layer would form, or last at a process's temperature, isn't tested here.", "the_layer_alone_in_rev-vdW-DF2": {"copies_by_their_bonds": {"C to 1 Ru (×3); C to 2 Ru (×2)": 1, "C to 1 Ru (×2); C to 2 Ru (×3)": 1}}, "known_errors": ["Against 9 binding energies of H, O and small molecules on Ru, Rh and Ir, derived from measurements, the mean absolute error was 0.33 eV (29% of the mean size) in rev-vdW-DF2, 0.49 (43%) in r²SCAN+rVV10, 0.33 (29%) in optB88-vdW and 0.29 (25%) in RPBE. In rev-vdW-DF2, all of them were too strong. RPBE's error is mostly that of NH₃ and two alkanes, which it binds too weakly or not at all. In rev-vdW-DF2, 7 differences between them of over 0.2 eV (0.61 on average) were 25% off, and 100% had the right sign. So rev-vdW-DF2 missed our pass mark (0.2 eV and 25%, with differences under 50% off and 85% right in sign). Trends between faces are barely tested. No measured case had a halogen, a precursor or a large ligand, or was on Mo or a compound.", "That check is of clean faces. Among spectators only two values were checked, water's binding among O on Ru and CO's barrier to burning among O on Rh (with 0.44 of a layer, against the measured 0.5), and the mean absolute error was 0.18 eV (20% of the mean size) in rev-vdW-DF2, 0.33 (37%) in r²SCAN+rVV10, 0.18 (21%) in optB88-vdW and 0.27 (30%) in RPBE. These are too few for a pass.", "A lower arrangement may exist. A fragment that is no step's reactant has seldom had such a start.", "Of 161 random states and tops on covered faces, a search twice as long from another seed found one lower by over 0.1 eV for 29 (18%), by 1.12 eV at most, and only a higher one for 25. It found one for 1 of the 2 that had none.", "In 14 random cases with no spin in the narrower cells, VASP's r²SCAN+rVV10 gave the saddles' heights over their two ends within 0.008 eV of this program's on average (1.0% of their mean size), and 0.04 eV at worst."], "search": "The learned potential PET-MAD relaxed 56 starts, and then 32 changes to the lowest. The starts brought the free molecule down onto the layer or into a hole in it, or took its poses from the clean face, so a lower form may lie behind a barrier. Some were set aside, as it broke up (12 starts). Another learned potential relaxed the lowest again. DFT relaxed 4 of the proposed structures.", "reaction": "O2(g) → O2*", "its_energy_eV": {"covered": {"rev-vdW-DF2": -2.89, "r²SCAN+rVV10": -2.81, "optB88-vdW": -3.02, "RPBE": -2.32, "range": "0.70 eV, 25% of their mean size (0.21 eV without RPBE)", "signs": "agree"}}, "in_rev-vdW-DF2": {"bonded": "O to 1 Ru (×2)", "bonds_to_the_slab_Å": {"O1–Ru(s)": [1.93], "O2–Ru(s)": [1.93]}, "own_bonds_Å": {"O1–O2": 1.45}, "bader_charge_e": -0.86, "bader_charges_e": {"O1": -0.43, "O2": -0.43}, "work_function_eV": {"the_layer_alone": 4.01, "with_it": 4.23}, "wavenumbers_cm-1": "87 203 218 437 498 606", "to_the_nearest_spectators_Å": ["O2–H(l) 2.76", "O1–H(l) 3.30"], "structure_Å": "O1 0.00 0.00 1.61; O2 -0.69 1.28 1.61; Ru(s) 0.79 -0.22 -0.14; Ru(s) -0.44 2.06 -0.14; H(l) -2.04 3.56 2.34; H(l) -2.75 -1.79 1.95"}, "notes": ["So that value says nothing of the layer's effect, and isn't given."], "doubts": ["Some of these results are doubtful; see the notes after them."], "notes_on_the_results": {"doubts": ["In rev-vdW-DF2 1 of 4 starts of O2* didn't stay as they were. The lowest of those became 2 O*, 2.28 eV below the given state, which may be short-lived.", "On PET-MAD 12 of 56 starts of O2* broke up, so it may split where it reaches the slab, as most of those starts put it in a ready hole in the layer. Its state is only the lowest that stayed whole."]}, "run_times": ["a search for a fragment's layers with the learned potential PET-MAD (190 atoms): 2,740 s on 16 vCPUs (AMD EPYC).", "anneals by molecular dynamics, and relaxations with a learned potential, and not DFT (136 atoms): 121 s on one shared H100.", "relaxations with a learned potential, and not DFT, 2 runs (136 to 138 atoms): 2 s each on one shared H100.", "rev-vdW-DF2 relaxation of a slab in our DFT code, 8 runs (136 to 138 atoms): 371 to 1,939 s each on 16 vCPUs (AMD EPYC, Intel Xeon).", "rev-vdW-DF2 single point on a slab in our DFT code, with a search for lower electronic states, 3 runs (136 to 138 atoms): 202 to 995 s each on 16 vCPUs (AMD EPYC, Intel Xeon).", "a search for a fragment's poses with the learned potential PET-MAD (102 atoms): 340 s on 16 vCPUs (AMD EPYC).", "a search for a fragment's poses among spectators with the learned potential PET-MAD (138 atoms): 467 s on 16 vCPUs (AMD EPYC).", "r²SCAN+rVV10 single point on a slab in our DFT code, with a search for lower electronic states, 2 runs (136 to 138 atoms): 408 to 1,066 s each on 16 vCPUs (AMD EPYC, Intel Xeon).", "optB88-vdW single point on a slab in our DFT code, with a search for lower electronic states, 2 runs (136 to 138 atoms): 75 to 167 s each on 16 vCPUs (AMD EPYC, Intel Xeon).", "RPBE single point on a slab in our DFT code, with a search for lower electronic states, 2 runs (136 to 138 atoms): 82 to 117 s each on 16 vCPUs (AMD EPYC, Intel Xeon).", "rev-vdW-DF2 force constants of an adsorbate by finite differences in our DFT code (138 atoms): 602 s on 16 vCPUs (Intel Xeon)."]}